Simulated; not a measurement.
{"formula": "NaCuPO4", "space_group": "P2_12_12_1", "property": "electronic permittivity and Born charges", "method": {"name": "HSE06 perturbation theory, with the ions held, on the structure from r²SCAN, in its magnetic order", "program": "dft", "known_error": "In our tests of HSE06 on 15 magnetic insulators, beside four in which it gave no value or didn't finish, the electronic permittivity was typically 6% from the measured one, and no crystal's mean error was much over 10%, except in two compounds of Eu, whose values were 20 and 51% too high."}, "notes": ["The indices and the reflectance, at normal incidence, hold well below the gap and above the vibrations, and the polarisability is by Clausius and Mossotti's relation. A single permittivity is a mean over directions, and the single index and the reflectance follow from the mean electronic permittivity. The principal indices are listed lowest first, and the birefringence is their spread.", "Tensors have x along a and y in the plane of a and b, and a Born tensor is that of the atom at its site's listed position, with a row for each direction of the field. An element's sites are numbered in the structure's order.", "The structure's stability wasn't tested in HSE06.", "The remaining notes are on the crystal's structure and ground state.", "A real form can lie above another if it is made at high pressure or temperature. DFT can also misrank two forms, as r²SCAN puts rutile above anatase, and hcp Co above bcc.", "r²SCAN can choose the wrong magnetic order, or give one to a crystal that really has none."], "caution": "The crystal's structure or ground state is in some doubt; see the notes after the results.", "values": {"electronic_permittivity": 2.78, "refractive_index": 1.67, "principal_refractive_indices": [1.623, 1.684, 1.697], "birefringence": 0.074, "reflectance_below_the_gap": 0.063, "electronic_polarisability_Å3_per_formula_unit": 7.4, "electronic_permittivity_tensor": [[2.84, 0, 0], [0, 2.63, 0], [0, 0, 2.88]], "born_charges_e": [{"site": "Na", "mean": 1.13, "tensor": [[1.14, -0.05, -0.01], [-0.09, 1.14, -0.02], [-0.01, -0.09, 1.12]]}, {"site": "Cu", "mean": 2.1, "tensor": [[2.17, -0.25, 0.06], [-0.31, 1.79, 0.05], [0.07, 0.19, 2.32]]}, {"site": "P", "mean": 3.5, "tensor": [[3.64, 0.23, 0.5], [-0.12, 3.15, -0.43], [-0.37, -0.27, 3.7]]}, {"site": "O1", "mean": -1.72, "tensor": [[-1.22, -0.05, 0.01], [-0.07, -1.16, 0.66], [0.24, 0.47, -2.77]]}, {"site": "O2", "mean": -1.68, "tensor": [[-1.43, -0.11, -0.2], [0.1, -2.34, 0.25], [-0.14, 0.28, -1.28]]}, {"site": "O3", "mean": -1.65, "tensor": [[-1.69, -0.13, -0.65], [-0.01, -1.54, -0.18], [-0.5, -0.21, -1.71]]}, {"site": "O4", "mean": -1.68, "tensor": [[-2.61, 0.07, -0.4], [0.06, -1.06, 0.15], [-0.48, 0.06, -1.37]]}]}, "structure": {"cell": {"a": 4.777, "b": 7.174, "c": 9.702}, "sites": [["Na", "4a", 0.0177, 0.2302, 0.1869], ["Cu", "4a", -0.0048, 0.0646, 0.5451], ["P", "4a", 0.0694, 0.9762, 0.8675], ["O", "4a", 0.1684, 0.037, 0.7234], ["O", "4a", 0.202, 0.7809, 0.8949], ["O", "4a", 0.2131, 0.1077, 0.9728], ["O", "4a", 0.2496, 0.5215, 0.1212]], "relaxed_in": "r²SCAN", "starting_structure": "a calculated one from the Materials Project"}, "ground_state": {"method": "r²SCAN", "program": "dft", "energy_above_hull_meV_per_atom": 6, "magnetic_order": "antiferromagnetic"}, "notes_on_the_results": {"notes": ["The remaining notes are on the crystal's structure and ground state.", "The crystal lies 6 meV per atom above another structure of this formula, a measured one (COD 2001497) in space group P2_1/c.", "Without a U, the gap in r²SCAN of a compound with moments on an open d shell can be several times too narrow."]}, "run_times": {"this_property": ["HSE06 single point (28 atoms, 12 k-points, spin-polarised): 96 s on 16 vCPUs (Intel Xeon).", "HSE06 DFPT permittivity and Born charges with their ground state (28 atoms, 12 k-points, further k-points of its own for the field's response, spin-polarised): 11 min on 32 vCPUs (Intel Xeon).", "Together these used 6.1 vCPU-hours."]}}